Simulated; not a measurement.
{"formula": "TeSe4", "space_group": "Cc", "property": "spontaneous polarisation and its reversal", "method": {"name": "r²SCAN+rVV10, with a search for a non-polar structure from which the Berry phase could be followed, at 0 K", "program": "The DFT code, with our own scripts for that search", "known_error": "In our tests on eight crystals a second program repeated the reference's energy within about 4 meV per atom, but those references all had sound paths to their crystals, and lay less than 200 meV per atom above them."}, "notes": ["The reference was relaxed with its symmetry held, and is given with its own axes, origin and order of sites.", "Of six far references that were found, DFT was given only the two that a learned potential, PET-OMat, chose after relaxing each itself. No value here is the potential's.", "The values leave out spin–orbit coupling.", "The remaining notes are on the crystal's structure and ground state.", "Without spin–orbit coupling, a narrow gap in r²SCAN+rVV10 of a compound of Sb, Te, Hg or Tl can be too wide as well as too narrow."], "caution": "Some of these results are doubtful; see the notes after them.", "structure": {"cell": {"a": 14.878, "b": 4.822, "c": 10.174, "beta": 118.16}, "sites": [["Te", "4a", 0, 0.2116, 0], ["Se", "4a", 0.0762, 0.4433, 0.7494], ["Se", "4a", 0.1505, 0.1501, 0.6499], ["Se", "4a", 0.3561, 0.4734, 0.5494], ["Se", "4a", 0.3942, 0.305, 0.7836]], "relaxed_in": "r²SCAN+rVV10", "starting_structure": "a calculated one from the Alexandria database"}, "values": {"spontaneous_polarisation_μC_per_cm2": null, "switching_barrier_upper_bound_meV_per_atom": null, "polar_well_depth_upper_bound_meV_per_atom": null, "ideal_switching_field_upper_bound_MV_per_cm": null, "reference_energy_above_the_crystal_meV_per_atom": 65.3, "reference_structure": {"space_group": "C2/c", "cell": {"a": 15.351, "b": 4.079, "c": 10.083, "beta": 105.64}, "sites": [["Te", "4c", 0.25, 0.25, 0], ["Se", "8f", 0.0996, 0.2432, 0.109], ["Se", "8f", 0.13, 0.2491, 0.3442]]}}, "ground_state": {"method": "r²SCAN+rVV10", "program": "dft", "energy_above_hull_meV_per_atom": 117, "magnetic_order": "none"}, "notes_on_the_results": {"notes": ["No polarisation or barrier is given. The reference is a non-polar structure halfway to the reversed crystal, but it has no gap, or one under 0.15 eV, in r²SCAN+rVV10 (whose gaps are usually too narrow). Each atom is taken straight to a nearby place of its kind in the reversed copy, so routes on which a group turns far, and most on which layers slide, aren't tried.", "With no path to it, a reference this high says little of how firmly the crystal is polar, and no depth is given for the polar well.", "The search went on to far references, which take a large shear, or a shift of over 1.2 Å for some atom or 0.56 Å as a root mean square, but any that DFT was given couldn't be relaxed, or changed too far as it relaxed."]}, "run_times": {"this_property": ["r²SCAN+rVV10 relaxation, 9 runs (10 atoms): from 14 s (162 k-points, 2 steps) to 58 s (64 k-points, 27 steps) on 16 vCPUs (AMD EPYC), summing to 5.2 min.", "The learned potential PET-OMat, screening of polarisation-switching paths (10 atoms, 6 paths): 32 s on 4 vCPUs (Intel Xeon).", "Together these used 85 vCPU-minutes."]}}